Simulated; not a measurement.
{"formula": "Sr5Bi2Te2S6", "space_group": "P-3m1", "property": "refractive index and optical absorption", "method": {"name": "r²SCAN with spin–orbit coupling, by independent particles, with the shift that would give HSE06's gap without the coupling, and without excitons, local fields or phonons", "program": "dft", "known_error": "In our tests it missed 15 measured gaps of compounds of Tl, Pb or Bi by 0.4 eV on average, mostly too low, and eight refractive indices were 4% too high."}, "notes": ["Each transition is smeared by 0.1 eV, which limits how well an onset is placed.", "Local fields would lower the index and the absorption most for light polarised perpendicular to its layers. In our tests on four layered semiconductors, that index less the one within the layers was 0.2 to 0.6 too high, so a large birefringence may be half the real one, and a small one many times too small or of the wrong sign.", "The remaining notes are on the crystal's structure and ground state.", "The ground state's two gaps alone don't show whether spin–orbit coupling has inverted the bands.", "Without spin–orbit coupling, the gap in r²SCAN+rVV10 of a compound of Pb, Bi or Po can be far wider than the real one, as it is in PbTe and Bi₂Te₃.", "With spin–orbit coupling a gap in r²SCAN+rVV10 is usually too narrow, unless the bands are inverted, so it needn't be nearer the real one than the gap without."], "caution": "Some of these results are doubtful; see the notes after them.", "structure": {"cell": {"a": 4.259, "c": 27.577}, "sites": [["Sr", "1a", 0, 0, 0], ["Sr", "2d", "1/3", "2/3", 0.1258], ["Sr", "2d", "1/3", "2/3", 0.7483], ["Bi", "2c", 0, 0, 0.3782], ["Te", "2d", "1/3", "2/3", 0.5577], ["S", "2c", 0, 0, 0.1887], ["S", "2d", "1/3", "2/3", 0.3132], ["S", "2d", "1/3", "2/3", 0.9371]], "relaxed_in": "r²SCAN+rVV10", "starting_structure": "a calculated one, made by putting other elements into a structure from the Materials Project or the Crystallography Open Database and relaxing it with the learned potential PET-OMat"}, "values": {"refractive_index_at_long_wavelengths": 3.01, "electronic_permittivity": 9.08, "refractive_index_at_589_nm": 3.25, "refractive_index_at_589_nm_by_polarisation": {"across c": 3.25, "along c": 3.27}, "birefringence_at_long_wavelengths": 0.335, "birefringence_at_589_nm": 0.02, "abbe_number": null, "onset_of_direct_absorption_at_1_per_μm_eV": 0.72, "onset_above_band_gap_eV": 0.03, "onset_of_direct_absorption_at_10_per_μm_eV": 1.73, "direct_absorption_at_589_nm_per_μm": 14, "efficiency_of_an_ideal_solar_cell_0.5_μm_thick_by_direct_absorption_percent": 21.4}, "ground_state": {"method": "r²SCAN+rVV10", "program": "dft", "energy_above_hull_meV_per_atom": 9, "magnetic_order": "none"}, "notes_on_the_results": {"notes": ["Every transition is moved up by 0.21 eV, which without the coupling would make the least direct gap 1.60 eV, as in HSE06. The coupling narrows r²SCAN's least direct gap by 0.91 eV, to 0.48 eV, which the shift makes 0.69 eV. It narrows r²SCAN's band gap by 0.91 eV, and the same change turns the 1.60 eV in HSE06 into 0.69 eV.", "Some polarisation reaches 1 per μm at 0.69 eV, and at 1.42 eV all of them do, a spread of 0.72 eV. By axis, it is first reached at 0.69 eV across c and 1.42 eV along c. In between, the strongest absorption falls back to 1.9 per μm, at 0.88 eV.", "Up to 8 eV, the mean ε₂, smoothed, has peaks of 8.1 at 2.8 eV, 9.3 at 3.5 eV and 8.8 at 4.6 eV.", "Light of 589 nm lies above the direct gap, so the index there is the real part of a complex one, which we haven't tested and which can change fast with the wavelength. The mean index rises by 0.1523 from 656 to 486 nm, for an Abbe number of 14.8, which doesn't count, since the crystal absorbs at or near those wavelengths.", "Sunlight (AM1.5G) offers 60.9 mA/cm² above the band gap of 0.69 eV, of which a film 500 nm thick on a mirror, with no reflection at its front, absorbs 56.3. With only the radiative loss of a perfect absorber with that gap, a film's efficiency would be 21.4%.", "Without the coupling, by the same functional and shift, absorption would reach 1 per μm at 1.96 eV, which is 0.36 eV above its band gap of 1.60 eV; the spread between polarisations would be 0.26 eV; at 589 nm the absorption would be 1.8 per μm and the index 3.37; a film's efficiency would be 21.4%."]}, "run_times": {"this_property": ["r²SCAN single point, 2 runs (15 atoms): 8 s (27 k-points) and 19 s (144 k-points) on 4 vCPUs (AMD EPYC).", "r²SCAN single point with band energies, 2 runs (15 atoms, 27 k-points): 11 s (bands at 6 k-points) and 18 s (bands at 26 k-points) on 4 vCPUs (AMD EPYC).", "HSE06 single point with band energies (15 atoms, 49 k-points, bands at 1 k-point): 45 s on 16 vCPUs (AMD EPYC).", "r²SCAN+SOC single point with band energies (15 atoms, 27 k-points, with a search for the band edges over many further k-points): 17 s on 16 vCPUs (AMD EPYC).", "r²SCAN+SOC single point with independent-particle optics (15 atoms, 144 k-points, 3,888-point k-mesh for the optics, 204 empty bands): 97 min on 32 vCPUs (Intel Xeon).", "r²SCAN single point with independent-particle optics (15 atoms, 144 k-points, 3,888-point k-mesh for the optics, 102 empty bands): 5.0 min on 16 vCPUs (AMD EPYC).", "r²SCAN single point with independent-particle optics (15 atoms, 49 k-points, 102 empty bands): 8.8 min on 4 vCPUs (AMD EPYC).", "Together these used 54 vCPU-hours."]}}